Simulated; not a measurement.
{"formula": "SrV2(P2O7)2", "space_group": "P-1", "property": "band gap and magnetic moments under pressure", "method": {"name": "r²SCAN+U (U = 1 eV on V), from cells of slightly less and more volume with the shape and atoms relaxed, at 0 K", "program": "dft", "known_error": "In our tests of r²SCAN on nine mostly stiff crystals without moments, the gap's dE/d ln V was on average 1.0 eV from the measured one and its dE/dP 7 meV per GPa, though a soft crystal's error per GPa can be many times that, and those tests say nothing of a magnet's slopes."}, "notes": ["The remaining notes are on the crystal's structure and ground state.", "In our tests on oxides, the gap in r²SCAN with a U missed measured ones by 0.5 eV on average, and was about as often too wide as too narrow.", "r²SCAN+U can choose the wrong magnetic order, or give one to a crystal that really has none."], "caution": "Some of these results are doubtful; see the notes after them.", "values": {"gap_slope_with_pressure_meV_per_GPa": null, "gap_slope_with_log_volume_eV": null, "least_direct_gap_slope_with_log_volume_eV": null, "log_moment_slope_with_log_volume": 0.09, "hydrostatic_bulk_modulus_GPa": 64.7}, "structure": {"cell": {"a": 4.815, "b": 7.141, "c": 7.882, "alpha": 89.67, "beta": 87.43, "gamma": 73.3}, "sites": [["Sr", "1a", 0, 0, 0], ["V", "1b", 0, 0, 0.5], ["V", "1e", 0.5, 0.5, 0], ["P", "2i", 0.0283, 0.384, 0.2472], ["P", "2i", 0.382, 0.2266, 0.7039], ["O", "2i", 0.085, 0.2012, 0.3507], ["O", "2i", 0.1202, 0.6482, 0.9152], ["O", "2i", 0.1773, 0.0977, 0.7096], ["O", "2i", 0.1976, 0.4432, 0.6507], ["O", "2i", 0.301, 0.4426, 0.2073], ["O", "2i", 0.3824, 0.8276, 0.4332], ["O", "2i", 0.4884, 0.237, 0.8841]], "relaxed_in": "r²SCAN+U (U = 1 eV on V)", "starting_structure": "a calculated one from the Materials Project"}, "ground_state": {"method": "r²SCAN+U", "program": "dft", "energy_above_hull_meV_per_atom": 0, "band_gap_eV": 1.57, "magnetic_order": "ferromagnetic", "kind_of_order_is_decided_in_this_method": false}, "notes_on_the_results": {"notes": ["With 2% less and more volume (steps of 0.02 in ln V), and the shape and atoms relaxed, in the same magnetic order, the pressure changes by +1.30 and −1.29 GPa, which is a bulk modulus of 64.7 GPa. Each 1% of volume changes a by 0.30%, b by −0.01% and c by 0.55%, and the angles too.", "The r²SCAN+U gap changes by −8 meV when squeezed and by −7 meV when stretched. Those make no single slope. The squeezed side alone gives a dE/d ln V of 0.42 eV and the stretched side −0.33, and neither counts as a result.", "The least direct gap changes by −4 meV when squeezed and by −7 meV when stretched. Those make no single slope. The squeezed side alone gives a dE/d ln V of 0.22 eV and the stretched side −0.35, and neither counts as a result.", "The integral of the spin density's size, which is 0.20 μB per atom, changes by −0.16% when squeezed and by +0.18% when stretched, so d ln m/d ln V is 0.09. The net moment doesn't change.", "The remaining notes are on the crystal's structure and ground state.", "The magnetic order is undecided, since the lowest states are too close to rank with confidence.", "The gap depends on the order: in r²SCAN+U and on the same k-points, another state, with opposed spins and no net moment, has a gap that is 0.07 eV wider."]}, "run_times": {"this_property": ["r²SCAN+U relaxation in a fixed cell, 11 runs (21 atoms, 160 k-points, spin-polarised): from 60 s (2 steps) to 2.5 min (6 steps) on 16 vCPUs, summing to 18 min.", "r²SCAN+U single point with band energies, 3 runs (21 atoms, 160 k-points, spin-polarised): from 31 s (bands at 66 k-points) to 39 s (bands at 85 k-points) on 16 vCPUs (AMD EPYC), summing to 1.7 min.", "Together these used 5.2 vCPU-hours."]}}